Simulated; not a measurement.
{"material": "amorphous Si₄₈Al₃₂Y₂₀ oxide", "nominal_atomic_percent": {"Al": 11.68, "O": 63.5, "Si": 17.52, "Y": 7.3}, "how_its_cells_were_made": "The learned potential PET-MAD-S 1.6 cooled 6 melts of about 100 atoms (starting temperature 3700 to 4200 K) at 82 to 92 K/ps, with its pressure corrected to DFT's, to 45% of their starting temperature, and then to 300 K in a few ps. VASP, in r²SCAN+rVV10 without spin, then relaxed each glass's atoms and volume at 0 K. Springs kept the hot anions from pairing. So fast a quench leaves more disorder than a real glass has, and the composition may really crystallise or unmix.", "cell": "Number 3 of 6. One cell's values scatter about the glass's.", "atoms_in_the_cell": {"Al": 12, "O": 64, "Si": 17, "Y": 8}, "structure": {"method": "A learned potential's quench, last relaxed in r²SCAN+rVV10 by our DFT code.", "cubic_cell_side_angstrom": 10.845, "positions_angstrom": {"Al": [[6.12, 3.44, 1.78], [2.23, 0.17, 0.87], [10.17, 6.7, 1.22], [6.4, 6.52, 2.66], [0.86, 5.07, 6.25], [3.35, 1.06, 8.84], [9.06, 1.3, 8.37], [5.08, 5.26, 6.53], [7.78, 6.25, 7.71], [0.09, 8.2, 5.71], [3.99, 5.81, 1.8], [8.62, 4.77, 3.33]], "O": [[8.53, 5.62, 4.92], [3.31, 1.14, 10.59], [2.42, 2.32, 7.94], [4.71, 7.02, 2.81], [9.07, 7.94, 8.08], [1.24, 8.45, 4.4], [10.81, 9.65, 6.76], [2.12, 7.99, 2.14], [9.04, 3.22, 4.06], [1.53, 4.89, 7.92], [8.56, 0.65, 4.09], [10.82, 1.56, 8.48], [0.99, 10.29, 2.6], [2.5, 7.95, 8.27], [9.16, 1.38, 6.48], [4.92, 1.29, 7.98], [6.74, 6.77, 0.97], [2.33, 10.58, 8.34], [3.07, 4.62, 2.71], [7.2, 7.55, 3.74], [6.88, 4.75, 2.82], [0.24, 1.46, 4.2], [1.0, 3.06, 10.62], [7.53, 2.64, 1.19], [2.33, 9.08, 10.66], [7.25, 7.39, 6.42], [0.3, 8.87, 9.16], [0.32, 6.72, 6.6], [7.56, 2.19, 8.21], [7.04, 10.5, 6.2], [6.52, 0.4, 9.75], [6.68, 4.91, 7.17], [4.16, 4.09, 7.47], [0.74, 0.4, 10.77], [3.47, 6.64, 0.34], [4.98, 4.56, 1.0], [4.59, 6.55, 7.63], [10.33, 8.13, 2.18], [4.67, 5.15, 4.86], [2.04, 1.59, 2.19], [9.38, 8.18, 4.99], [9.68, 5.38, 2.16], [9.16, 5.21, 7.96], [10.8, 3.56, 6.2], [8.36, 0.09, 0.81], [9.14, 6.93, 10.64], [3.2, 4.22, 9.78], [5.94, 10.38, 1.38], [3.4, 2.86, 4.77], [5.01, 2.01, 2.11], [6.93, 6.7, 9.22], [0.85, 6.75, 0.18], [5.72, 3.03, 9.86], [6.81, 2.14, 5.48], [3.83, 8.45, 5.92], [7.29, 8.92, 10.37], [2.03, 5.16, 5.02], [5.1, 10.79, 3.88], [9.87, 1.8, 2.0], [8.91, 10.41, 8.55], [3.53, 10.4, 1.99], [2.42, 0.35, 4.79], [4.89, 9.08, 8.28], [9.4, 1.96, 10.27]], "Si": [[3.97, 8.04, 7.47], [8.72, 1.66, 0.89], [1.56, 0.75, 3.48], [9.6, 1.8, 3.58], [2.2, 7.58, 0.55], [7.58, 7.31, 10.59], [1.89, 9.23, 9.05], [0.78, 8.69, 2.88], [3.28, 4.42, 4.37], [8.11, 7.24, 5.01], [2.76, 3.9, 8.27], [4.92, 0.38, 2.32], [9.97, 9.29, 8.1], [0.25, 1.78, 10.11], [6.17, 1.81, 8.95], [7.84, 0.87, 5.56], [7.0, 10.37, 0.19]], "Y": [[3.73, 8.83, 3.88], [8.5, 3.72, 6.36], [5.19, 5.09, 9.55], [10.76, 6.38, 8.81], [0.78, 1.56, 6.45], [4.71, 1.37, 5.54], [2.96, 3.1, 0.84], [6.95, 9.2, 7.89]]}}, "density": {"method": "The volume that VASP's r²SCAN+rVV10 gave after the learned potential's quench.", "known_error": "It was 4% from the measured density (root mean square) in 45 oxide glasses and dense films.", "g_per_cm3": 3.3}, "thermal_conductivity": {"method": "Calculated by the harmonic theory of Allen and Feldman, in r²SCAN+rVV10 without spin, by our plane-wave PAW DFT code. That relaxed the cell's atoms again at its volume, to 0.003 eV/Å, and found its force constants by perturbation theory, at 500 eV and Γ. They were interpolated to 4×4×4 wavevectors, with the long-ranged forces of the Born charges. A mode's diffusivity sums its couplings to the others by the heat flux, and we gave that sum's delta function a Gaussian's standard deviation of 1.4 meV, which is four spacings of the lower half of the modes. The modes have Bose–Einstein statistics, and the structure is frozen at every temperature. Anharmonicity, the long free paths of sound waves, any electrons' heat and a film's interfaces are left out.", "known_error": "It usually reads low, and it failed its check on films. For about 55 bulk oxide glasses at room temperature, it gave a median 0.8 of the measured value, and 0.65 to 1.1 for eight in ten. About a quarter of those were measured as diffusivities, which we multiplied by our own heat capacities. For 19 oxide and nitride films the median was 0.8 too, but that range was 0.5 to 1.6, and it predicted the changes between one laboratory's films no better than assuming none. In–Zn and In–Ga–Zn oxides read 0.45 to 0.75, and no oxide of Hf or Zr could be checked. Other temperatures are nearly unchecked, and the cold values can be much lower still, as Si₃N₄'s was at 100 K.", "at_300_k_w_per_m_k": 0.881, "along_x_y_and_z_at_300_k_w_per_m_k": [0.915, 0.773, 0.956], "by_temperature_w_per_m_k": {"100 K": 0.432, "150 K": 0.606, "200 K": 0.728, "250 K": 0.816, "300 K": 0.881, "400 K": 0.967, "500 K": 1.02, "600 K": 1.05}}, "dielectric_response": {"method": "Perturbation theory in r²SCAN+rVV10 by our DFT code, on a shifted 2×2×2 mesh, with the ions' part from the harmonic modes at Γ. One soft mode can dominate that part in a cell.", "known_error": "These weren't themselves checked against measurements. In 356 oxide cells both constants were a median 2% above those of a method in VASP, whose static constant erred by about 25% against measured oxides. That one was 1.6 to 1.8 times too high for five of nine films with much La or Zr, and only 0.4 to 0.6 of the four highest measured constants, those of Nb₂O₅, SrTa₂O₆, LaLuO₃ and a bismuth borate.", "electronic_dielectric_constant": 2.78, "static_dielectric_constant": 10.1, "mean_born_charges_e": {"Al": 2.72, "O": -1.82, "Si": 3.22, "Y": 3.68}}, "run_times": ["r²SCAN+rVV10 relaxation, perturbation theory with a field and Allen–Feldman sums in our DFT code (101 atoms): 456 s on 16 vCPUs (AMD EPYC)."]}